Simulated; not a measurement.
{"formula": "Mn3Cr2O8", "space_group": "C2/m", "property": "altermagnetism and spin splitting", "method": {"name": "r²SCAN+U (U = 1.7 eV on Mn and 1 eV on Cr)", "program": "dft", "known_error": "Its classing of a given order agreed with a second analysis for all 137 antiferromagnets in our tests, so it is as sure as the calculated order and structure."}, "notes": ["The remaining notes are on the crystal's structure and ground state.", "In our tests on oxides, the gap in r²SCAN with a U missed measured ones by 0.5 eV on average, and was about as often too wide as too narrow.", "r²SCAN+U can choose the wrong magnetic order, or give one to a crystal that really has none."], "caution": "The crystal's structure or ground state is in some doubt; see the notes after the results.", "values": {"is_altermagnet": false, "largest_spin_moment_within_a_sphere_μB": 3.27}, "structure": {"cell": {"a": 9.319, "b": 5.73, "c": 5.111, "beta": 85.35}, "sites": [["Mn", "2a", 0, 0, 0], ["Mn", "4h", 0, 0.256, 0.5], ["Cr", "4i", 0.2772, 0, 0.9873], ["O", "4i", 0.1025, 0, 0.3048], ["O", "4i", 0.3957, 0, 0.6685], ["O", "8j", 0.1351, 0.2254, 0.857]], "relaxed_in": "r²SCAN+U (U = 1.7 eV on Mn and 1 eV on Cr)", "starting_structure": "a calculated one from the Open Quantum Materials Database"}, "ground_state": {"method": "r²SCAN+U", "program": "dft", "energy_above_hull_meV_per_atom": 56, "magnetic_order": "antiferromagnetic"}, "notes_on_the_results": {"notes": ["In the calculated order, spins are opposed in all of the Cr–Mn1 pairs at 2.58 Å and in all of the Mn2–Mn2 pairs at 2.80 Å. An element's sites are numbered as they come in the structure. The real crystal's pattern can be another.", "It isn't an altermagnet, since a translation takes one spin's atoms to the other's, which makes the two spins' bands the same at every k-point. None of the orders that were searched is one.", "The remaining notes are on the crystal's structure and ground state.", "In its magnetic order, a distortion strains the crystal by up to 0.3% and shifts atoms by up to 0.02 Å, which is averaged out in the structure that is given."]}}